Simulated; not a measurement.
{"material": "monolayer MoS₂ on WSi₂(110)", "family": "contacts to monolayer semiconductors", "design": {"channel": "MoS2", "contact": "WSi2", "face": null}, "system": "monolayer MoS₂ on WSi₂(110)", "channel": "MoS₂", "contact": "WSi₂", "contact_structure": "C11b", "contact_face": "(110)", "method": "One unstrained sheet on a slab of the contact, relaxed in r²SCAN+rVV10 by our DFT code, with 0.1 eV of Gaussian smearing, from a structure that the learned potential PET-MAD had chosen and relaxed. The Fermi level and the electrostatic potential are from r²SCAN+rVV10 single points in our DFT code. The work of separation is from r²SCAN+rVV10 single points on the whole and its two parts, in our DFT code. The free sheet's HSE06 band edges, from our DFT code, with corrections for spin–orbit coupling and the k-mesh from r²SCAN+rVV10 in VASP 6.6.1 (our patched build), are placed by the electrostatic potential at the sheet's innermost atoms. The values are the cells' weighted mean. The sheet can shift the work function even of this contact's underside, so that is taken from a single point on each bare slab, with the contact's atoms left in place, in r²SCAN+rVV10 in our DFT code. The change in the vacuum level is counted from that bare underside too, so it includes any change that the sheet makes by moving the contact's top atoms.", "check_against_measurements": {"summary": "Against published spectra of 18 monolayers on clean conductors (such as those of Bruix et al.), hole barriers were 0.20 eV off (root mean square, and 0.64 at worst), and the change from one channel to another 0.13 eV off, while three monolayer transistors' electron barriers (Xing et al. and Liu et al.) were 0.16 to 0.63 eV under the calculated ones. The change from one contact to another is much less sure: in those spectra it was 0.23 eV off, no better than predicting no change (0.20), and in devices, mostly of thicker flakes that were calculated as one sheet, it was 0.34 eV off against 0.42, a gain that rests on one laboratory's series, with only 5 of 14 large calculated changes measured at half their size or more. One more measured contact gave no result, as its relaxation didn't settle. A later comparison, with one spectrum each of MoSSe, WSSe, PtTe₂, phosphorene, arsenene and PbI₂ (such as that of Sakano et al.), was worse: their hole barriers were 0.38 eV off (0.73 for phosphorene), and a change of channel 0.41 eV, against 0.73 for predicting none. Beyond those, only the dichalcogenides of Mo and W, PtSe₂, InSe and GaSe were compared. The other properties, the metallic compounds and most of the other contacts weren't.", "properties": {"electron barrier": {"bar": "missed, with an error of 0.23 eV in a change of contact in spectra, against 0.20 for predicting no change, though it met the bar in devices and, over all the spectra, for a change of channel", "least_change_taken_as_resolved": "0.45 eV"}, "hole barrier": {"bar": "missed, with an error of 0.23 eV in a change of contact in spectra, against 0.20 for predicting no change, though it met the bar in devices and, over all the spectra, for a change of channel", "least_change_taken_as_resolved": "0.45 eV"}}, "failed": {"a barrier's change between two contacts, against spectra": "an error in a change of 0.23 eV, against a bar of 0.40 and 0.20 for predicting no change, though it beat that against devices"}}, "limits": "This is an ideal, clean and static contact to an undoped sheet, unlike a metal that is evaporated straight onto one. The free sheet's edges are moved rigidly, which leaves out the contact's screening of the gap and the mixing of their states. Barriers read from transistors can be far lower. Only pure Fe, Co and Ni have spin, and no charge density wave is looked for, though a contact's free top layer can relax into one. A thin slab's work function and the change in its vacuum level swing with its thickness, and the sheet can settle differently on each slab. Here the two slabs' changes are 0.03 eV apart (0.6% of the work function).", "caution": "Some of these results are doubtful; see the notes after them.", "definitions": "The electron barrier is the sheet's conduction edge less the Fermi level, and the hole barrier the Fermi level less its valence edge. The spacing is between the two facing planes of atoms. The work of separation parts the two without letting either relax.", "free_sheet": {"structure": "2H", "lattice_A": [3.172, 3.172], "ionisation_energy_eV": 6.305, "electron_affinity_eV": 4.228}, "values": {"electron_barrier_eV": 0.543, "hole_barrier_eV": 1.535, "work_function_of_slab_underside_eV": 4.375, "vacuum_level_change_on_adding_sheet_eV": 0.345, "rigid_work_of_separation_J_per_m2": 1.031, "spacing_between_outer_planes_A": 2.526}, "cells": [{"contact_thickness": "4 planes", "contact_strains": [0.0241, 0.0167], "area_A2": 165.59, "weight": 0.5, "values": {"electron_barrier_eV": 0.555, "hole_barrier_eV": 1.522, "work_function_of_slab_underside_eV": 4.406, "vacuum_level_change_on_adding_sheet_eV": 0.333, "rigid_work_of_separation_J_per_m2": 0.977, "spacing_between_outer_planes_A": 2.535}, "largest_force_eV_per_A": 0.069, "structure_from_learned_potential": {"cell_A": [[-1.586, -13.736, 0.0], [11.103, -8.242, 0.0], [0.0, 0.0, 26.654]], "symbols": ["Mo", "S", "S", "Mo", "S", "S", "Mo", "S", "S", "Mo", "S", "S", "Mo", "S", "S", "Mo", "S", "S", "Mo", "S", "S", "Mo", "S", "S", "Mo", "S", "S", "Mo", "S", "S", "Mo", "S", "S", "Mo", "S", "S", "Mo", "S", "S", "Mo", "S", "S", "Mo", "S", "S", "Mo", "S", "S", "Mo", "S", "S", "Mo", "S", "S", "Mo", "S", "S", "W", "W", "W", "W", "W", "W", "W", "W", "W", "Si", "Si", "Si", "Si", "Si", "Si", "Si", "Si", "Si", "Si", "Si", "Si", "Si", "Si", "Si", "Si", "Si", "Si", "W", "W", "W", "W", "W", "W", "W", "W", "W", "Si", "Si", "Si", "Si", "Si", "Si", "Si", "Si", "Si", "Si", "Si", "Si", "Si", "Si", "Si", "Si", "Si", "Si", "W", "W", "W", "W", "W", "W", "W", "W", "W", "Si", "Si", "Si", "Si", "Si", "Si", "Si", "Si", "Si", "Si", "Si", "Si", "Si", "Si", "Si", "Si", "Si", "Si", "W", "W", "W", "W", "W", "W", "W", "W", "W", "Si", "Si", "Si", "Si", "Si", "Si", "Si", "Si", "Si", "Si", "Si", "Si", "Si", "Si", "Si", "Si", "Si", "Si"], "positions_A": [[12.22, -35.126, 18.068], [12.235, -33.299, 19.62], [12.229, -33.389, 16.355], [10.685, -32.403, 18.036], [10.606, -30.533, 19.596], [10.696, -30.554, 16.524], [9.057, -29.58, 17.97], [9.021, -27.779, 19.553], [9.049, -27.669, 16.371], [17.027, -37.888, 17.967], [16.981, -36.074, 19.555], [16.883, -36.087, 16.378], [15.394, -35.126, 18.025], [15.38, -33.312, 19.622], [15.424, -33.256, 16.502], [13.79, -32.408, 18.028], [13.816, -30.571, 19.633], [13.793, -30.529, 16.533], [12.231, -29.63, 18.094], [12.22, -27.765, 19.609], [12.23, -27.836, 16.498], [10.629, -26.871, 18.02], [10.609, -25.05, 19.612], [10.625, -25.004, 16.526], [9.05, -24.074, 18.04], [9.051, -22.284, 19.623], [9.124, -22.236, 16.357], [18.526, -35.144, 17.978], [18.577, -33.322, 19.6], [18.555, -33.243, 16.526], [16.982, -32.367, 18.098], [17.003, -30.522, 19.637], [16.977, -30.567, 16.53], [15.401, -29.623, 18.068], [15.369, -27.778, 19.628], [15.445, -27.79, 16.513], [13.802, -26.845, 18.006], [13.796, -25.061, 19.609], [13.709, -24.998, 16.344], [12.214, -24.131, 18.07], [12.224, -22.303, 19.654], [12.218, -22.304, 16.554], [10.641, -21.383, 18.072], [10.654, -19.53, 19.614], [10.678, -19.57, 16.526], [9.071, -18.63, 18.025], [9.086, -16.78, 19.55], [9.169, -16.87, 16.356], [18.604, -29.628, 18.03], [18.6, -27.793, 19.621], [18.55, -27.784, 16.514], [16.983, -26.881, 18.094], [17.008, -25.018, 19.59], [16.951, -25.083, 16.52], [15.345, -24.158, 18.03], [15.407, -22.325, 19.607], [15.365, -22.325, 16.522], [6.395, -14.62, 13.698], [2.646, -11.839, 13.776], [-1.128, -9.129, 13.714], [6.861, -10.076, 13.665], [3.186, -7.313, 13.66], [-0.525, -4.649, 13.701], [7.394, -5.515, 13.668], [3.777, -2.772, 13.774], [-0.053, -0.047, 13.783], [7.362, -17.128, 13.716], [3.735, -14.353, 13.802], [-0.025, -11.638, 13.838], [7.975, -12.5, 13.711], [4.25, -9.76, 13.717], [0.552, -7.057, 13.72], [8.448, -7.957, 13.712], [4.754, -5.216, 13.696], [1.097, -2.477, 13.8], [8.462, -19.522, 13.734], [4.809, -16.744, 13.74], [1.054, -14.002, 13.865], [8.987, -14.945, 13.693], [5.263, -12.204, 13.719], [1.546, -9.435, 13.737], [9.483, -10.397, 13.75], [5.802, -7.623, 13.7], [2.113, -4.857, 13.742], [4.23, -15.568, 11.489], [0.529, -12.821, 11.489], [7.931, -18.315, 11.489], [4.758, -10.989, 11.489], [1.057, -8.242, 11.489], [8.46, -13.736, 11.489], [5.287, -6.41, 11.489], [1.586, -3.663, 11.489], [8.988, -9.158, 11.489], [5.292, -18.02, 11.531], [1.591, -15.273, 11.531], [8.993, -20.768, 11.531], [5.82, -13.442, 11.531], [2.119, -10.694, 11.531], [9.521, -16.189, 11.531], [6.349, -8.863, 11.531], [2.648, -6.116, 11.531], [10.05, -11.61, 11.531], [7.926, -6.705, 11.531], [4.225, -3.958, 11.531], [0.524, -1.21, 11.531], [6.869, -15.863, 11.531], [3.168, -13.116, 11.531], [-0.533, -10.368, 11.531], [7.398, -11.284, 11.531], [3.696, -8.537, 11.531], [-0.004, -5.789, 11.531], [3.701, -2.747, 9.307], [0.0, 0.0, 9.307], [7.402, -5.495, 9.307], [2.644, -11.905, 9.307], [-1.057, -9.158, 9.307], [6.345, -14.652, 9.307], [3.172, -7.326, 9.307], [-0.529, -4.579, 9.307], [6.873, -10.073, 9.307], [4.763, -5.2, 9.248], [1.062, -2.452, 9.248], [8.464, -7.947, 9.248], [3.706, -14.357, 9.248], [0.004, -11.61, 9.248], [7.407, -17.105, 9.248], [4.234, -9.779, 9.248], [0.533, -7.031, 9.248], [7.935, -12.526, 9.248], [5.811, -7.621, 9.248], [2.11, -4.874, 9.248], [9.512, -10.368, 9.248], [4.754, -16.778, 9.248], [1.053, -14.031, 9.248], [8.455, -19.526, 9.248], [5.283, -12.2, 9.248], [1.582, -9.452, 9.248], [8.984, -14.947, 9.248], [1.586, -3.663, 7.131], [8.988, -9.158, 7.131], [5.287, -6.41, 7.131], [0.529, -12.821, 7.131], [7.931, -18.315, 7.131], [4.23, -15.568, 7.131], [1.057, -8.242, 7.131], [8.46, -13.736, 7.131], [4.758, -10.989, 7.131], [2.648, -6.116, 7.0], [10.05, -11.61, 7.0], [6.349, -8.863, 7.0], [1.591, -15.273, 7.0], [8.993, -20.768, 7.0], [5.292, -18.02, 7.0], [2.119, -10.694, 7.0], [9.521, -16.189, 7.0], [5.82, -13.442, 7.0], [3.696, -8.537, 7.0], [-0.004, -5.789, 7.0], [7.398, -11.284, 7.0], [4.225, -3.958, 7.0], [0.524, -1.21, 7.0], [7.926, -6.705, 7.0], [3.168, -13.116, 7.0], [-0.533, -10.368, 7.0], [6.869, -15.863, 7.0]]}, "structure_after_dft": {"cell_A": [[-1.586, -13.736, 0.0], [11.103, -8.242, 0.0], [0.0, 0.0, 26.654]], "symbols": ["Mo", "S", "S", "Mo", "S", "S", "Mo", "S", "S", "Mo", "S", "S", "Mo", "S", "S", "Mo", "S", "S", "Mo", "S", "S", "Mo", "S", "S", "Mo", "S", "S", "Mo", "S", "S", "Mo", "S", "S", "Mo", "S", "S", "Mo", "S", "S", "Mo", "S", "S", "Mo", "S", "S", "Mo", "S", "S", "Mo", "S", "S", "Mo", "S", "S", "Mo", "S", "S", "W", "W", "W", "W", "W", "W", "W", "W", "W", "Si", "Si", "Si", "Si", "Si", "Si", "Si", "Si", "Si", "Si", "Si", "Si", "Si", "Si", "Si", "Si", "Si", "Si", "W", "W", "W", "W", "W", "W", "W", "W", "W", "Si", "Si", "Si", "Si", "Si", "Si", "Si", "Si", "Si", "Si", "Si", "Si", "Si", "Si", "Si", "Si", "Si", "Si", "W", "W", "W", "W", "W", "W", "W", "W", "W", "Si", "Si", "Si", "Si", "Si", "Si", "Si", "Si", "Si", "Si", "Si", "Si", "Si", "Si", "Si", "Si", "Si", "Si", "W", "W", "W", "W", "W", "W", "W", "W", "W", "Si", "Si", "Si", "Si", "Si", "Si", "Si", "Si", "Si", "Si", "Si", "Si", "Si", "Si", "Si", "Si", "Si", "Si"], "positions_A": [[12.487, -34.99, 17.982], [12.58, -33.12, 19.463], [12.464, -33.262, 16.263], [10.965, -32.232, 17.951], [10.907, -30.337, 19.458], [10.976, -30.426, 16.39], [9.361, -29.44, 17.813], [9.264, -27.6, 19.337], [9.281, -27.426, 16.154], [17.291, -37.716, 17.823], [17.211, -35.861, 19.315], [17.025, -35.979, 16.099], [15.627, -34.933, 17.792], [15.676, -33.127, 19.377], [15.782, -32.918, 16.182], [14.112, -32.21, 17.826], [14.122, -30.39, 19.428], [14.096, -30.344, 16.354], [12.512, -29.465, 17.918], [12.524, -27.6, 19.403], [12.485, -27.649, 16.322], [10.89, -26.677, 17.866], [10.886, -24.936, 19.53], [10.884, -24.791, 16.439], [9.328, -23.924, 17.99], [9.347, -22.146, 19.607], [9.386, -22.082, 16.368], [18.772, -34.924, 17.799], [18.819, -33.175, 19.466], [18.872, -33.001, 16.39], [17.302, -32.138, 17.939], [17.252, -30.334, 19.524], [17.39, -30.281, 16.443], [15.725, -29.423, 17.889], [15.678, -27.601, 19.424], [15.908, -27.606, 16.233], [14.121, -26.71, 17.805], [14.117, -24.951, 19.443], [13.954, -24.849, 16.245], [12.479, -23.987, 18.01], [12.534, -22.171, 19.596], [12.456, -22.17, 16.499], [10.929, -21.242, 18.047], [11.0, -19.365, 19.576], [10.97, -19.452, 16.479], [9.418, -18.475, 18.005], [9.383, -16.554, 19.406], [9.488, -16.788, 16.209], [18.926, -29.429, 18.034], [18.91, -27.582, 19.586], [18.984, -27.632, 16.489], [17.348, -26.707, 17.973], [17.31, -24.827, 19.448], [17.286, -24.943, 16.378], [15.655, -24.0, 17.886], [15.73, -22.161, 19.441], [15.554, -22.18, 16.377], [6.437, -14.61, 13.732], [2.66, -11.83, 13.784], [-1.127, -9.104, 13.784], [6.784, -10.178, 13.758], [3.199, -7.302, 13.65], [-0.48, -4.646, 13.756], [7.287, -5.528, 13.758], [3.811, -2.736, 13.782], [-0.023, -0.016, 13.829], [7.334, -17.167, 13.807], [3.766, -14.344, 13.864], [-0.028, -11.613, 13.934], [8.058, -12.47, 13.726], [4.219, -9.732, 13.732], [0.595, -7.059, 13.751], [8.388, -8.011, 13.903], [4.7, -5.214, 13.714], [1.123, -2.487, 13.938], [8.38, -19.519, 13.915], [4.847, -16.72, 13.774], [1.071, -13.975, 13.946], [9.042, -14.937, 13.696], [5.21, -12.273, 13.711], [1.513, -9.415, 13.817], [9.502, -10.375, 13.907], [5.778, -7.673, 13.746], [2.166, -4.814, 13.808], [4.23, -15.568, 11.544], [0.529, -12.821, 11.544], [7.931, -18.315, 11.544], [4.758, -10.989, 11.544], [1.057, -8.242, 11.544], [8.46, -13.736, 11.544], [5.287, -6.41, 11.544], [1.586, -3.663, 11.544], [8.988, -9.158, 11.544], [5.292, -18.02, 11.57], [1.591, -15.273, 11.57], [8.993, -20.768, 11.57], [5.82, -13.442, 11.57], [2.119, -10.694, 11.57], [9.521, -16.189, 11.57], [6.349, -8.863, 11.57], [2.648, -6.116, 11.57], [10.05, -11.61, 11.57], [7.926, -6.705, 11.57], [4.225, -3.958, 11.57], [0.524, -1.21, 11.57], [6.869, -15.863, 11.57], [3.168, -13.116, 11.57], [-0.533, -10.368, 11.57], [7.398, -11.284, 11.57], [3.696, -8.537, 11.57], [-0.004, -5.789, 11.57], [3.701, -2.747, 9.322], [0.0, 0.0, 9.322], [7.402, -5.495, 9.322], [2.644, -11.905, 9.322], [-1.057, -9.158, 9.322], [6.345, -14.652, 9.322], [3.172, -7.326, 9.322], [-0.529, -4.579, 9.322], [6.873, -10.073, 9.322], [4.763, -5.2, 9.291], [1.062, -2.452, 9.291], [8.464, -7.947, 9.291], [3.706, -14.357, 9.291], [0.004, -11.61, 9.291], [7.407, -17.105, 9.291], [4.234, -9.779, 9.291], [0.533, -7.031, 9.291], [7.935, -12.526, 9.291], [5.811, -7.621, 9.291], [2.11, -4.874, 9.291], [9.512, -10.368, 9.291], [4.754, -16.778, 9.291], [1.053, -14.031, 9.291], [8.455, -19.526, 9.291], [5.283, -12.2, 9.291], [1.582, -9.452, 9.291], [8.984, -14.947, 9.291], [1.586, -3.663, 7.182], [8.988, -9.158, 7.182], [5.287, -6.41, 7.182], [0.529, -12.821, 7.182], [7.931, -18.315, 7.182], [4.23, -15.568, 7.182], [1.057, -8.242, 7.182], [8.46, -13.736, 7.182], [4.758, -10.989, 7.182], [2.648, -6.116, 7.034], [10.05, -11.61, 7.034], [6.349, -8.863, 7.034], [1.591, -15.273, 7.034], [8.993, -20.768, 7.034], [5.292, -18.02, 7.034], [2.119, -10.694, 7.034], [9.521, -16.189, 7.034], [5.82, -13.442, 7.034], [3.696, -8.537, 7.034], [-0.004, -5.789, 7.034], [7.398, -11.284, 7.034], [4.225, -3.958, 7.034], [0.524, -1.21, 7.034], [7.926, -6.705, 7.034], [3.168, -13.116, 7.034], [-0.533, -10.368, 7.034], [6.869, -15.863, 7.034]]}}, {"contact_thickness": "5 planes", "contact_strains": [0.0241, 0.0167], "area_A2": 165.59, "weight": 0.5, "values": {"electron_barrier_eV": 0.531, "hole_barrier_eV": 1.547, "work_function_of_slab_underside_eV": 4.345, "vacuum_level_change_on_adding_sheet_eV": 0.358, "rigid_work_of_separation_J_per_m2": 1.085, "spacing_between_outer_planes_A": 2.517}, "largest_force_eV_per_A": 0.034, "structure_from_learned_potential": {"cell_A": [[-1.586, -13.736, 0.0], [11.103, -8.242, 0.0], [0.0, 0.0, 28.916]], "symbols": ["Mo", "S", "S", "Mo", "S", "S", "Mo", "S", "S", "Mo", "S", "S", "Mo", "S", "S", "Mo", "S", "S", "Mo", "S", "S", "Mo", "S", "S", "Mo", "S", "S", "Mo", "S", "S", "Mo", "S", "S", "Mo", "S", "S", "Mo", "S", "S", "Mo", "S", "S", "Mo", "S", "S", "Mo", "S", "S", "Mo", "S", "S", "Mo", "S", "S", "Mo", "S", "S", "W", "W", "W", "W", "W", "W", "W", "W", "W", "Si", "Si", "Si", "Si", "Si", "Si", "Si", "Si", "Si", "Si", "Si", "Si", "Si", "Si", "Si", "Si", "Si", "Si", "W", "W", "W", "W", "W", "W", "W", "W", "W", "Si", "Si", "Si", "Si", "Si", "Si", "Si", "Si", "Si", "Si", "Si", "Si", "Si", "Si", "Si", "Si", "Si", "Si", "W", "W", "W", "W", "W", "W", "W", "W", "W", "Si", "Si", "Si", "Si", "Si", "Si", "Si", "Si", "Si", "Si", "Si", "Si", "Si", "Si", "Si", "Si", "Si", "Si", "W", "W", "W", "W", "W", "W", "W", "W", "W", "Si", "Si", "Si", "Si", "Si", "Si", "Si", "Si", "Si", "Si", "Si", "Si", "Si", "Si", "Si", "Si", "Si", "Si", "W", "W", "W", "W", "W", "W", "W", "W", "W", "Si", "Si", "Si", "Si", "Si", "Si", "Si", "Si", "Si", "Si", "Si", "Si", "Si", "Si", "Si", "Si", "Si", "Si"], "positions_A": [[12.218, -35.131, 20.332], [12.232, -33.309, 21.889], [12.226, -33.392, 18.623], [10.683, -32.41, 20.306], [10.607, -30.544, 21.871], [10.689, -30.559, 18.798], [9.053, -29.59, 20.252], [9.022, -27.786, 21.834], [9.046, -27.687, 18.658], [17.022, -37.894, 20.247], [16.978, -36.08, 21.835], [16.887, -36.092, 18.662], [15.392, -35.134, 20.301], [15.377, -33.318, 21.894], [15.421, -33.268, 18.778], [13.787, -32.415, 20.299], [13.814, -30.579, 21.904], [13.791, -30.538, 18.804], [12.228, -29.637, 20.365], [12.218, -27.773, 21.881], [12.226, -27.842, 18.769], [10.626, -26.879, 20.295], [10.608, -25.053, 21.88], [10.62, -25.015, 18.793], [9.048, -24.08, 20.307], [9.051, -22.29, 21.891], [9.12, -22.244, 18.623], [18.526, -35.151, 20.258], [18.577, -33.325, 21.873], [18.552, -33.256, 18.797], [16.98, -32.376, 20.368], [17.002, -30.53, 21.906], [16.973, -30.575, 18.8], [15.398, -29.632, 20.339], [15.366, -27.785, 21.898], [15.44, -27.797, 18.787], [13.798, -26.851, 20.277], [13.791, -25.065, 21.877], [13.708, -25.006, 18.612], [12.212, -24.139, 20.333], [12.22, -22.31, 21.916], [12.215, -22.31, 18.817], [10.637, -21.39, 20.335], [10.652, -19.54, 21.882], [10.674, -19.572, 18.794], [9.068, -18.636, 20.298], [9.081, -16.79, 21.831], [9.159, -16.87, 18.64], [18.602, -29.636, 20.298], [18.596, -27.802, 21.891], [18.548, -27.79, 18.785], [16.981, -26.887, 20.365], [17.0, -25.027, 21.864], [16.951, -25.089, 18.792], [15.342, -24.165, 20.299], [15.4, -22.332, 21.876], [15.366, -22.331, 18.79], [6.391, -14.622, 15.944], [2.645, -11.842, 16.026], [-1.122, -9.13, 15.959], [6.863, -10.075, 15.912], [3.184, -7.314, 15.908], [-0.524, -4.643, 15.945], [7.396, -5.514, 15.915], [3.774, -2.771, 16.022], [-0.05, -0.046, 16.032], [7.366, -17.13, 15.982], [3.737, -14.356, 16.07], [-0.024, -11.639, 16.104], [7.975, -12.504, 15.977], [4.253, -9.762, 15.984], [0.552, -7.057, 15.986], [8.449, -7.959, 15.977], [4.756, -5.22, 15.962], [1.097, -2.48, 16.065], [8.461, -19.518, 16.0], [4.808, -16.744, 16.005], [1.054, -14.001, 16.137], [8.986, -14.942, 15.959], [5.264, -12.2, 15.987], [1.548, -9.43, 16.003], [9.481, -10.394, 16.014], [5.801, -7.619, 15.965], [2.111, -4.856, 16.008], [4.23, -15.568, 13.741], [0.529, -12.821, 13.741], [7.931, -18.315, 13.741], [4.758, -10.989, 13.741], [1.057, -8.242, 13.741], [8.46, -13.736, 13.741], [5.287, -6.41, 13.741], [1.586, -3.663, 13.741], [8.988, -9.158, 13.741], [5.292, -18.02, 13.79], [1.591, -15.273, 13.79], [8.993, -20.768, 13.79], [5.82, -13.442, 13.79], [2.119, -10.694, 13.79], [9.521, -16.189, 13.79], [6.349, -8.863, 13.79], [2.648, -6.116, 13.79], [10.05, -11.61, 13.79], [7.926, -6.705, 13.79], [4.225, -3.958, 13.79], [0.524, -1.21, 13.79], [6.869, -15.863, 13.79], [3.168, -13.116, 13.79], [-0.533, -10.368, 13.79], [7.398, -11.284, 13.79], [3.696, -8.537, 13.79], [-0.004, -5.789, 13.79], [3.701, -2.747, 11.532], [0.0, 0.0, 11.532], [7.402, -5.495, 11.532], [2.644, -11.905, 11.532], [-1.057, -9.158, 11.532], [6.345, -14.652, 11.532], [3.172, -7.326, 11.532], [-0.529, -4.579, 11.532], [6.873, -10.073, 11.532], [4.763, -5.2, 11.518], [1.062, -2.452, 11.518], [8.464, -7.947, 11.518], [3.706, -14.357, 11.518], [0.004, -11.61, 11.518], [7.407, -17.105, 11.518], [4.234, -9.779, 11.518], [0.533, -7.031, 11.518], [7.935, -12.526, 11.518], [5.811, -7.621, 11.518], [2.11, -4.874, 11.518], [9.512, -10.368, 11.518], [4.754, -16.778, 11.518], [1.053, -14.031, 11.518], [8.455, -19.526, 11.518], [5.283, -12.2, 11.518], [1.582, -9.452, 11.518], [8.984, -14.947, 11.518], [1.586, -3.663, 9.315], [8.988, -9.158, 9.315], [5.287, -6.41, 9.315], [0.529, -12.821, 9.315], [7.931, -18.315, 9.315], [4.23, -15.568, 9.315], [1.057, -8.242, 9.315], [8.46, -13.736, 9.315], [4.758, -10.989, 9.315], [2.648, -6.116, 9.258], [10.05, -11.61, 9.258], [6.349, -8.863, 9.258], [1.591, -15.273, 9.258], [8.993, -20.768, 9.258], [5.292, -18.02, 9.258], [2.119, -10.694, 9.258], [9.521, -16.189, 9.258], [5.82, -13.442, 9.258], [3.696, -8.537, 9.258], [-0.004, -5.789, 9.258], [7.398, -11.284, 9.258], [4.225, -3.958, 9.258], [0.524, -1.21, 9.258], [7.926, -6.705, 9.258], [3.168, -13.116, 9.258], [-0.533, -10.368, 9.258], [6.869, -15.863, 9.258], [-0.529, -4.579, 7.141], [6.873, -10.073, 7.141], [3.172, -7.326, 7.141], [0.0, 0.0, 7.141], [7.402, -5.495, 7.141], [3.701, -2.747, 7.141], [-1.057, -9.158, 7.141], [6.345, -14.652, 7.141], [2.644, -11.905, 7.141], [0.533, -7.031, 7.0], [7.935, -12.526, 7.0], [4.234, -9.779, 7.0], [1.062, -2.452, 7.0], [8.464, -7.947, 7.0], [4.763, -5.2, 7.0], [0.004, -11.61, 7.0], [7.407, -17.105, 7.0], [3.706, -14.357, 7.0], [1.582, -9.452, 7.0], [8.984, -14.947, 7.0], [5.283, -12.2, 7.0], [2.11, -4.874, 7.0], [9.512, -10.368, 7.0], [5.811, -7.621, 7.0], [1.053, -14.031, 7.0], [8.455, -19.526, 7.0], [4.754, -16.778, 7.0]]}, "structure_after_dft": {"cell_A": [[-1.586, -13.736, 0.0], [11.103, -8.242, 0.0], [0.0, 0.0, 28.916]], "symbols": ["Mo", "S", "S", "Mo", "S", "S", "Mo", "S", "S", "Mo", "S", "S", "Mo", "S", "S", "Mo", "S", "S", "Mo", "S", "S", "Mo", "S", "S", "Mo", "S", "S", "Mo", "S", "S", "Mo", "S", "S", "Mo", "S", "S", "Mo", "S", "S", "Mo", "S", "S", "Mo", "S", "S", "Mo", "S", "S", "Mo", "S", "S", "Mo", "S", "S", "Mo", "S", "S", "W", "W", "W", "W", "W", "W", "W", "W", "W", "Si", "Si", "Si", "Si", "Si", "Si", "Si", "Si", "Si", "Si", "Si", "Si", "Si", "Si", "Si", "Si", "Si", "Si", "W", "W", "W", "W", "W", "W", "W", "W", "W", "Si", "Si", "Si", "Si", "Si", "Si", "Si", "Si", "Si", "Si", "Si", "Si", "Si", "Si", "Si", "Si", "Si", "Si", "W", "W", "W", "W", "W", "W", "W", "W", "W", "Si", "Si", "Si", "Si", "Si", "Si", "Si", "Si", "Si", "Si", "Si", "Si", "Si", "Si", "Si", "Si", "Si", "Si", "W", "W", "W", "W", "W", "W", "W", "W", "W", "Si", "Si", "Si", "Si", "Si", "Si", "Si", "Si", "Si", "Si", "Si", "Si", "Si", "Si", "Si", "Si", "Si", "Si", "W", "W", "W", "W", "W", "W", "W", "W", "W", "Si", "Si", "Si", "Si", "Si", "Si", "Si", "Si", "Si", "Si", "Si", "Si", "Si", "Si", "Si", "Si", "Si", "Si"], "positions_A": [[12.497, -35.125, 20.263], [12.586, -33.273, 21.771], [12.479, -33.383, 18.568], [10.971, -32.385, 20.255], [10.917, -30.478, 21.738], [10.992, -30.625, 18.667], [9.395, -29.579, 20.074], [9.321, -27.72, 21.554], [9.282, -27.527, 18.374], [17.308, -37.839, 20.087], [17.241, -35.992, 21.587], [17.021, -36.1, 18.367], [15.643, -35.068, 20.076], [15.712, -33.278, 21.683], [15.797, -33.05, 18.483], [14.137, -32.372, 20.143], [14.153, -30.533, 21.72], [14.125, -30.56, 18.645], [12.537, -29.672, 20.182], [12.548, -27.754, 21.573], [12.554, -27.991, 18.429], [10.928, -26.835, 20.039], [10.913, -25.112, 21.741], [10.897, -24.909, 18.669], [9.346, -24.063, 20.239], [9.36, -22.293, 21.869], [9.395, -22.192, 18.636], [18.788, -35.048, 20.059], [18.857, -33.312, 21.736], [18.874, -33.124, 18.655], [17.321, -32.273, 20.23], [17.266, -30.457, 21.803], [17.401, -30.419, 18.726], [15.741, -29.562, 20.157], [15.668, -27.719, 21.651], [15.943, -27.735, 18.472], [14.141, -26.884, 19.979], [14.12, -25.124, 21.644], [13.957, -24.963, 18.474], [12.485, -24.121, 20.246], [12.541, -22.328, 21.862], [12.467, -22.28, 18.765], [10.939, -21.371, 20.322], [10.991, -19.506, 21.865], [10.976, -19.577, 18.766], [9.426, -18.597, 20.282], [9.404, -16.668, 21.673], [9.504, -16.903, 18.485], [18.936, -29.557, 20.307], [18.912, -27.706, 21.855], [19.001, -27.755, 18.761], [17.362, -26.832, 20.228], [17.318, -24.956, 21.705], [17.316, -25.067, 18.636], [15.671, -24.131, 20.133], [15.74, -22.313, 21.714], [15.566, -22.296, 18.653], [6.448, -14.62, 16.015], [2.666, -11.827, 16.071], [-1.132, -9.125, 16.061], [6.786, -10.183, 16.028], [3.181, -7.193, 16.012], [-0.491, -4.67, 16.029], [7.298, -5.544, 16.033], [3.819, -2.74, 16.054], [-0.022, -0.038, 16.103], [7.338, -17.181, 16.085], [3.772, -14.348, 16.143], [-0.027, -11.624, 16.217], [8.049, -12.486, 16.0], [4.212, -9.722, 16.04], [0.554, -7.085, 16.02], [8.394, -8.022, 16.148], [4.756, -5.164, 15.955], [1.117, -2.49, 16.194], [8.382, -19.544, 16.192], [4.852, -16.72, 16.049], [1.077, -13.976, 16.215], [9.031, -14.956, 15.967], [5.215, -12.273, 15.988], [1.512, -9.391, 16.156], [9.494, -10.389, 16.155], [5.757, -7.667, 16.028], [2.151, -4.764, 16.035], [4.23, -15.568, 13.816], [0.529, -12.821, 13.816], [7.931, -18.315, 13.816], [4.758, -10.989, 13.816], [1.057, -8.242, 13.816], [8.46, -13.736, 13.816], [5.287, -6.41, 13.816], [1.586, -3.663, 13.816], [8.988, -9.158, 13.816], [5.292, -18.02, 13.848], [1.591, -15.273, 13.848], [8.993, -20.768, 13.848], [5.82, -13.442, 13.848], [2.119, -10.694, 13.848], [9.521, -16.189, 13.848], [6.349, -8.863, 13.848], [2.648, -6.116, 13.848], [10.05, -11.61, 13.848], [7.926, -6.705, 13.848], [4.225, -3.958, 13.848], [0.524, -1.21, 13.848], [6.869, -15.863, 13.848], [3.168, -13.116, 13.848], [-0.533, -10.368, 13.848], [7.398, -11.284, 13.848], [3.696, -8.537, 13.848], [-0.004, -5.789, 13.848], [3.701, -2.747, 11.588], [0.0, 0.0, 11.588], [7.402, -5.495, 11.588], [2.644, -11.905, 11.588], [-1.057, -9.158, 11.588], [6.345, -14.652, 11.588], [3.172, -7.326, 11.588], [-0.529, -4.579, 11.588], [6.873, -10.073, 11.588], [4.763, -5.2, 11.579], [1.062, -2.452, 11.579], [8.464, -7.947, 11.579], [3.706, -14.357, 11.579], [0.004, -11.61, 11.579], [7.407, -17.105, 11.579], [4.234, -9.779, 11.579], [0.533, -7.031, 11.579], [7.935, -12.526, 11.579], [5.811, -7.621, 11.579], [2.11, -4.874, 11.579], [9.512, -10.368, 11.579], [4.754, -16.778, 11.579], [1.053, -14.031, 11.579], [8.455, -19.526, 11.579], [5.283, -12.2, 11.579], [1.582, -9.452, 11.579], [8.984, -14.947, 11.579], [1.586, -3.663, 9.352], [8.988, -9.158, 9.352], [5.287, -6.41, 9.352], [0.529, -12.821, 9.352], [7.931, -18.315, 9.352], [4.23, -15.568, 9.352], [1.057, -8.242, 9.352], [8.46, -13.736, 9.352], [4.758, -10.989, 9.352], [2.648, -6.116, 9.318], [10.05, -11.61, 9.318], [6.349, -8.863, 9.318], [1.591, -15.273, 9.318], [8.993, -20.768, 9.318], [5.292, -18.02, 9.318], [2.119, -10.694, 9.318], [9.521, -16.189, 9.318], [5.82, -13.442, 9.318], [3.696, -8.537, 9.318], [-0.004, -5.789, 9.318], [7.398, -11.284, 9.318], [4.225, -3.958, 9.318], [0.524, -1.21, 9.318], [7.926, -6.705, 9.318], [3.168, -13.116, 9.318], [-0.533, -10.368, 9.318], [6.869, -15.863, 9.318], [-0.529, -4.579, 7.211], [6.873, -10.073, 7.211], [3.172, -7.326, 7.211], [0.0, 0.0, 7.211], [7.402, -5.495, 7.211], [3.701, -2.747, 7.211], [-1.057, -9.158, 7.211], [6.345, -14.652, 7.211], [2.644, -11.905, 7.211], [0.533, -7.031, 7.06], [7.935, -12.526, 7.06], [4.234, -9.779, 7.06], [1.062, -2.452, 7.06], [8.464, -7.947, 7.06], [4.763, -5.2, 7.06], [0.004, -11.61, 7.06], [7.407, -17.105, 7.06], [3.706, -14.357, 7.06], [1.582, -9.452, 7.06], [8.984, -14.947, 7.06], [5.283, -12.2, 7.06], [2.11, -4.874, 7.06], [9.512, -10.368, 7.06], [5.811, -7.621, 7.06], [1.053, -14.031, 7.06], [8.455, -19.526, 7.06], [4.754, -16.778, 7.06]]}}], "notes_on_the_results": {"notes": ["a bond in the sheet has changed by over 10%, so the barriers only say where the free sheet's edges would lie"]}, "run_times": ["starting structure from the learned potential PET-MAD, 2 runs (165 to 192 atoms): 143 to 169 s each on 16 vCPUs (AMD EPYC).", "r²SCAN+rVV10 relaxation in our DFT code, 2 runs (165 to 192 atoms): 1,979 to 2,304 s each on 60 vCPUs (AMD EPYC).", "r²SCAN+rVV10 single point in our DFT code, 2 runs (165 to 192 atoms): 198 to 364 s each on 60 vCPUs (AMD EPYC).", "r²SCAN+rVV10 single points on the whole and its two parts in our DFT code (165 atoms): 144 s on 60 vCPUs (AMD EPYC).", "r²SCAN+rVV10 single points on the whole and its two parts in our DFT code (192 atoms): 358 s on 60 vCPUs (AMD EPYC).", "single point in r²SCAN+rVV10, in our DFT code, 2 runs (108 to 135 atoms): 77 to 205 s each on 32 vCPUs (AMD EPYC, Intel Xeon)."]}